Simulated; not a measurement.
{"formula": "Mg3MnH7", "space_group": "P6_3/mmc", "property": "electronic permittivity and Born charges", "method": {"name": "HSE06 perturbation theory, with the ions held, on the structure from r²SCAN", "program": "dft", "known_error": "In our tests of HSE06 on 19 crystals without moments, the electronic permittivity was typically 2% from the measured one, and at worst 35% too low."}, "notes": ["The indices and the reflectance, at normal incidence, hold well below the gap and above the vibrations, and the polarisability is by Clausius and Mossotti's relation. A single permittivity is a mean over directions, and the single index and the reflectance follow from the mean electronic permittivity. The principal indices are listed lowest first, and the birefringence is their spread.", "Tensors have x along a and y in the plane of a and b, and a Born tensor is that of the atom at its site's listed position, with a row for each direction of the field. An element's sites are numbered in the structure's order.", "The remaining notes are on the crystal's structure and ground state.", "The gap in r²SCAN is typically 20 to 30% too narrow, by our tests."], "caution": "Some of these results are doubtful; see the notes after them.", "structure": {"cell": {"a": 4.646, "c": 10.197}, "sites": [["Mg", "2b", 0, 0, 0.25], ["Mg", "4f", "1/3", "2/3", 0.0655], ["Mn", "2a", 0, 0, 0], ["H", "2c", "1/3", "2/3", 0.25], ["H", "12k", 0.1633, 0.3266, 0.5932]], "relaxed_in": "r²SCAN", "starting_structure": "a calculated one from the Materials Project"}, "values": {"electronic_permittivity": 4.32, "refractive_index": 2.08, "principal_refractive_indices": [2.045, 2.096, 2.096], "birefringence": 0.052, "reflectance_below_the_gap": 0.123, "electronic_polarisability_Å3_per_formula_unit": 12.0, "electronic_permittivity_tensor": [[4.39, 0, 0], [0, 4.39, 0], [0, 0, 4.18]], "born_charges_e": [{"site": "Mg1", "mean": 1.99, "tensor": [[1.65, 0, 0], [0, 1.65, 0], [0, 0, 2.67]]}, {"site": "Mg2", "mean": 1.98, "tensor": [[2.19, 0, 0], [0, 2.19, 0], [0, 0, 1.55]]}, {"site": "Mn", "mean": -3.42, "tensor": [[-3.63, 0, 0], [0, -3.63, 0], [0, 0, -2.99]]}, {"site": "H1", "mean": -1.04, "tensor": [[-0.9, 0, 0], [0, -0.9, 0], [0, 0, -1.31]]}, {"site": "H2", "mean": -0.25, "tensor": [[-0.01, 0, 0], [0, -0.49, -0.26], [0, -0.29, -0.25]]}]}, "ground_state": {"method": "r²SCAN", "program": "dft", "energy_above_hull_meV_per_atom": 0, "magnetic_order": "none"}, "notes_on_the_results": {"notes": ["The structure's stability wasn't tested in HSE06. In r²SCAN a vibration at Γ is imaginary, at 109i cm⁻¹."]}, "run_times": {"this_property": ["HSE06 single point (22 atoms, 32 k-points): 10 s on 16 vCPUs (AMD EPYC).", "HSE06 DFPT permittivity and Born charges with their ground state (22 atoms, 32 k-points, further k-points of its own for the field's response): 47 s on 16 vCPUs (AMD EPYC).", "Together these used 15 vCPU-minutes."]}}